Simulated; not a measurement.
{"formula": "AgPtInO4", "space_group": "Imma", "property": "band gap", "method": {"name": "HSE06, without phonons or spin–orbit coupling, but for the values that name the coupling", "program": "dft", "known_error": "We have no test on such crystals, and in our tests on nine compounds of Pd, Pt or Ir without moments, none an oxide, fluoride or chloride, HSE06 missed the measured gap by 0.3 eV on average, either way."}, "notes": ["HSE06's band edges were sought on its k-mesh, at points where the ground state's bands lie at or near their edges, and where its own levels pointed to a narrower gap. So a place that symmetry doesn't fix is usually taken from those bands, and is only rough.", "The change that spin–orbit coupling makes to the gap is from HSE06 made self-consistent with it.", "Coordinates of k are in the reciprocal axes of the conventional cell."], "values": {"band_gap_eV": 1.98, "gap_type": "indirect", "valence_top_at": "near k = (0, 0, 0.43)", "conduction_bottom_at": "zone-boundary point k = (0, 0, 1)", "least_direct_gap_eV": 2.31, "least_direct_gap_at": "near k = (0, 0, 0.86)", "band_gap_with_spin_orbit_eV": 2.07, "least_direct_gap_with_spin_orbit_eV": 2.37}, "structure": {"cell": {"a": 6.289, "b": 6.556, "c": 9.162}, "sites": [["Ag", "4e", 0, 0.25, 0.6328], ["Pt", "4c", 0.25, 0.25, 0.25], ["In", "4a", 0, 0, 0], ["O", "8h", 0, 0.0522, 0.24], ["O", "8i", 0.2231, 0.25, 0.0285]], "relaxed_in": "r²SCAN", "starting_structure": "a calculated one from the Alexandria database"}, "ground_state": {"method": "r²SCAN", "program": "dft", "energy_above_hull_meV_per_atom": 103, "band_gap_eV": 0.87, "band_gap_with_spin_orbit_eV": 0.95, "magnetic_order": "none"}, "run_times": {"this_property": ["HSE06 single point with band energies, 2 runs (14 atoms): 12 s (3×3×3 k-mesh, bands at 3 k-points) and 25 s (75 k-points, bands at 7 k-points) on 16 vCPUs (AMD EPYC).", "HSE06+SOC single point with band energies (14 atoms, 3×3×3 k-mesh, bands at 3 k-points): 88 s on 16 vCPUs (AMD EPYC).", "Together these used 33 vCPU-minutes."]}}